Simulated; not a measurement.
{"formula": "K2TiF5", "space_group": "Pnma", "property": "infrared spectrum", "method": {"name": "r²SCAN+U (U = 1.4 eV on Ti), from the harmonic vibrations at Γ and the Born charges, with those charges from Berry phases, and with the electronic permittivity in HSE06", "program": "dft", "known_error": "In our tests of r²SCAN on 200 measured infrared and Raman lines of 41 crystals, half of the frequencies were within 1.6% and nine in ten within 7%, soft ones worst, but no intensity was compared with a measurement; none of those tests was on a magnet."}, "notes": ["In our tests HSE06's electronic permittivity was 5% below the measured one in MnO, and 7 to 25% below PBEsol+U's in four oxides.", "By symmetry, the optical modes are 12Ag + 9B1g + 12B2g + 9B3g, seen in Raman spectra alone; 14B1u + 11B2u + 14B3u, seen in infrared spectra alone; and 12Au, seen in neither.", "Only a few kinds of bond are examined in naming a mode's motion, so it may also stretch others.", "The lines are at their harmonic, transverse frequencies. Stability away from Γ wasn't calculated. Intensities are areas, averaged over directions and for a mole of the formula as it's written. A relative one has the largest as 100, and is null where symmetry forbids the line. Brackets give the direction of the field that is absorbed. Only the main shares of the kinetic energy are given.", "The remaining notes are on the crystal's structure and ground state.", "In our tests on five chlorides and bromides, the gap in r²SCAN with a U was up to 1.5 eV too narrow. We have tested no fluoride, whose gap may be several eV too narrow.", "r²SCAN+U can choose the wrong magnetic order, or give one to a crystal that really has none.", "A U can give moments to a compound with one d electron that really has none, as it does the metal SrVO₃, and VO₂, whose ions really pair."], "caution": "Some of these results are doubtful; see the notes after them.", "values": {"infrared_active_lines": 39, "strongest_line_cm-1": 472, "its_intensity_km_per_mol": 392, "total_intensity_km_per_mol": 2026, "highest_polar_longitudinal_frequency_cm-1": 640, "lines": [{"frequency_cm-1": 51, "symmetry": "Au", "relative_intensity": null, "raman_active": false, "kinetic_energy": "F 54%, K 26%, Ti 20%"}, {"frequency_cm-1": 63, "symmetry": "B1u (∥ c)", "relative_intensity": 1, "raman_active": false, "kinetic_energy": "F 56%, Ti 28%, K 15%"}, {"frequency_cm-1": 70, "symmetry": "B1g", "relative_intensity": null, "raman_active": true, "kinetic_energy": "K 58%, F 42%"}, {"frequency_cm-1": 70, "symmetry": "Ag", "relative_intensity": null, "raman_active": true, "kinetic_energy": "F 54%, K 46%"}, {"frequency_cm-1": 76, "symmetry": "Au", "relative_intensity": null, "raman_active": false, "kinetic_energy": "F 75%, Ti 22%"}, {"frequency_cm-1": 77, "symmetry": "B3g", "relative_intensity": null, "raman_active": true, "kinetic_energy": "K 92%"}, {"frequency_cm-1": 84, "symmetry": "B2u (∥ b)", "relative_intensity": 8, "raman_active": false, "kinetic_energy": "F 74%, Ti 17%"}, {"frequency_cm-1": 87, "symmetry": "Ag", "relative_intensity": null, "raman_active": true, "kinetic_energy": "K 63%, F 37%"}, {"frequency_cm-1": 87, "symmetry": "B3u (∥ a)", "relative_intensity": 1, "raman_active": false, "kinetic_energy": "K 71%, F 23%"}, {"frequency_cm-1": 91, "symmetry": "Au", "relative_intensity": null, "raman_active": false, "kinetic_energy": "K 69%, F 23%"}, {"frequency_cm-1": 92, "symmetry": "B2g", "relative_intensity": null, "raman_active": true, "kinetic_energy": "K 76%, F 24%"}, {"frequency_cm-1": 94, "symmetry": "B1g", "relative_intensity": null, "raman_active": true, "kinetic_energy": "F 71%, K 29%"}, {"frequency_cm-1": 98, "symmetry": "B2g", "relative_intensity": null, "raman_active": true, "kinetic_energy": "F 76%, K 24%"}, {"frequency_cm-1": 100, "symmetry": "Ag", "relative_intensity": null, "raman_active": true, "kinetic_energy": "K 64%, F 36%"}, {"frequency_cm-1": 100, "symmetry": "B3g", "relative_intensity": null, "raman_active": true, "kinetic_energy": "F 66%, K 34%"}, {"frequency_cm-1": 103, "symmetry": "Au", "relative_intensity": null, "raman_active": false, "kinetic_energy": "F 59%, Ti 28%"}, {"frequency_cm-1": 103, "symmetry": "B3u (∥ a)", "relative_intensity": 0, "raman_active": false, "kinetic_energy": "K 88%"}, {"frequency_cm-1": 107, "symmetry": "B1u (∥ c)", "relative_intensity": 2, "raman_active": false, "kinetic_energy": "K 88%"}, {"frequency_cm-1": 115, "symmetry": "Ag", "relative_intensity": null, "raman_active": true, "kinetic_energy": "K 74%, F 26%"}, {"frequency_cm-1": 116, "symmetry": "B2u (∥ b)", "relative_intensity": 16, "raman_active": false, "kinetic_energy": "F 42%, K 39%, Ti 20%"}, {"frequency_cm-1": 118, "symmetry": "B1u (∥ c)", "relative_intensity": 31, "raman_active": false, "kinetic_energy": "K 55%, F 37%"}, {"frequency_cm-1": 118, "symmetry": "B3u (∥ a)", "relative_intensity": 0, "raman_active": false, "kinetic_energy": "K 70%"}, {"frequency_cm-1": 119, "symmetry": "Au", "relative_intensity": null, "raman_active": false, "kinetic_energy": "K 85%"}, {"frequency_cm-1": 121, "symmetry": "B2g", "relative_intensity": null, "raman_active": true, "kinetic_energy": "F 75%, K 25%"}, {"frequency_cm-1": 123, "symmetry": "Ag", "relative_intensity": null, "raman_active": true, "kinetic_energy": "K 72%, F 28%"}, {"frequency_cm-1": 123, "symmetry": "B2u (∥ b)", "relative_intensity": 3, "raman_active": false, "kinetic_energy": "K 69%, Ti 18%"}, {"frequency_cm-1": 123, "symmetry": "B3u (∥ a)", "relative_intensity": 7, "raman_active": false, "kinetic_energy": "K 60%, F 26%"}, {"frequency_cm-1": 131, "symmetry": "B3g", "relative_intensity": null, "raman_active": true, "kinetic_energy": "K 55%, F 45%"}, {"frequency_cm-1": 134, "symmetry": "B3u (∥ a)", "relative_intensity": 26, "raman_active": false, "kinetic_energy": "K 57%, F 35%"}, {"frequency_cm-1": 134, "symmetry": "B1u (∥ c)", "relative_intensity": 0, "raman_active": false, "kinetic_energy": "K 81%, F 18%"}, {"frequency_cm-1": 136, "symmetry": "Ag", "relative_intensity": null, "raman_active": true, "kinetic_energy": "K 72%, F 28%"}, {"frequency_cm-1": 137, "symmetry": "B2g", "relative_intensity": null, "raman_active": true, "kinetic_energy": "K 75%, F 25%"}, {"frequency_cm-1": 139, "symmetry": "B2u (∥ b)", "relative_intensity": 0, "raman_active": false, "kinetic_energy": "F 72%, K 16%"}, {"frequency_cm-1": 141, "symmetry": "B1g", "relative_intensity": null, "raman_active": true, "kinetic_energy": "F 73%, K 27%"}, {"frequency_cm-1": 150, "symmetry": "B2g", "relative_intensity": null, "raman_active": true, "kinetic_energy": "K 88%"}, {"frequency_cm-1": 150, "symmetry": "B2u (∥ b)", "relative_intensity": 0, "raman_active": false, "kinetic_energy": "F 68%, K 21%"}, {"frequency_cm-1": 152, "symmetry": "B3g", "relative_intensity": null, "raman_active": true, "kinetic_energy": "F 94%"}, {"frequency_cm-1": 153, "symmetry": "Au", "relative_intensity": null, "raman_active": false, "kinetic_energy": "F 87%"}, {"frequency_cm-1": 158, "symmetry": "B3g", "relative_intensity": null, "raman_active": true, "kinetic_energy": "F 88%"}, {"frequency_cm-1": 160, "symmetry": "B1g", "relative_intensity": null, "raman_active": true, "kinetic_energy": "F 87%"}, {"frequency_cm-1": 164, "symmetry": "B1u (∥ c)", "relative_intensity": 4, "raman_active": false, "kinetic_energy": "F 81%"}, {"frequency_cm-1": 172, "symmetry": "B3u (∥ a)", "relative_intensity": 7, "raman_active": false, "kinetic_energy": "F 85%"}, {"frequency_cm-1": 172, "symmetry": "B2g", "relative_intensity": null, "raman_active": true, "kinetic_energy": "F 97%"}, {"frequency_cm-1": 175, "symmetry": "Ag", "relative_intensity": null, "raman_active": true, "kinetic_energy": "F 97%"}, {"frequency_cm-1": 177, "symmetry": "B1g", "relative_intensity": null, "raman_active": true, "kinetic_energy": "K 71%, F 29%"}, {"frequency_cm-1": 180, "symmetry": "B1u (∥ c)", "relative_intensity": 0, "raman_active": false, "kinetic_energy": "K 53%, F 43%"}, {"frequency_cm-1": 189, "symmetry": "B3u (∥ a)", "relative_intensity": 0, "raman_active": false, "kinetic_energy": "F 87%"}, {"frequency_cm-1": 190, "symmetry": "B1g", "relative_intensity": null, "raman_active": true, "kinetic_energy": "F 99%"}, {"frequency_cm-1": 192, "symmetry": "B2g", "relative_intensity": null, "raman_active": true, "kinetic_energy": "K 90%"}, {"frequency_cm-1": 193, "symmetry": "B3u (∥ a)", "relative_intensity": 0, "raman_active": false, "kinetic_energy": "F 93%"}, {"frequency_cm-1": 201, "symmetry": "B3g", "relative_intensity": null, "raman_active": true, "kinetic_energy": "F 99%"}, {"frequency_cm-1": 202, "symmetry": "B1u (∥ c)", "relative_intensity": 0, "raman_active": false, "kinetic_energy": "F 72%, K 18%"}, {"frequency_cm-1": 205, "symmetry": "Ag", "relative_intensity": null, "raman_active": true, "kinetic_energy": "F 97%"}, {"frequency_cm-1": 208, "symmetry": "B1u (∥ c)", "relative_intensity": 0, "raman_active": false, "kinetic_energy": "F 84%, K 16%"}, {"frequency_cm-1": 213, "symmetry": "B2u (∥ b)", "relative_intensity": 13, "raman_active": false, "kinetic_energy": "F 75%, Ti 23%"}, {"frequency_cm-1": 221, "symmetry": "B1u (∥ c)", "relative_intensity": 0, "raman_active": false, "kinetic_energy": "F 74%, K 19%"}, {"frequency_cm-1": 224, "symmetry": "B3u (∥ a)", "relative_intensity": 3, "raman_active": false, "kinetic_energy": "F 77%, Ti 22%"}, {"frequency_cm-1": 225, "symmetry": "Au", "relative_intensity": null, "raman_active": false, "kinetic_energy": "F 76%, Ti 24%"}, {"frequency_cm-1": 226, "symmetry": "B2g", "relative_intensity": null, "raman_active": true, "kinetic_energy": "F 88%"}, {"frequency_cm-1": 227, "symmetry": "B2u (∥ b)", "relative_intensity": 1, "raman_active": false, "kinetic_energy": "F 71%, Ti 21%"}, {"frequency_cm-1": 232, "symmetry": "B2g", "relative_intensity": null, "raman_active": true, "kinetic_energy": "F 97%"}, {"frequency_cm-1": 235, "symmetry": "Au", "relative_intensity": null, "raman_active": false, "kinetic_energy": "F 71%, Ti 28%"}, {"frequency_cm-1": 249, "symmetry": "Ag", "relative_intensity": null, "raman_active": true, "kinetic_energy": "F 98%"}, {"frequency_cm-1": 253, "symmetry": "Au", "relative_intensity": null, "raman_active": false, "kinetic_energy": "F 56%, Ti 44%"}, {"frequency_cm-1": 253, "symmetry": "B2u (∥ b)", "relative_intensity": 33, "raman_active": false, "kinetic_energy": "F 56%, Ti 43%"}, {"frequency_cm-1": 266, "symmetry": "B3u (∥ a)", "relative_intensity": 2, "raman_active": false, "kinetic_energy": "F 86%"}, {"frequency_cm-1": 273, "symmetry": "B1u (∥ c)", "relative_intensity": 3, "raman_active": false, "kinetic_energy": "F 75%, Ti 22%"}, {"frequency_cm-1": 273, "symmetry": "B3u (∥ a)", "relative_intensity": 0, "raman_active": false, "kinetic_energy": "F 88%"}, {"frequency_cm-1": 284, "symmetry": "B1u (∥ c)", "relative_intensity": 1, "raman_active": false, "kinetic_energy": "F 79%, Ti 20%"}, {"frequency_cm-1": 284, "symmetry": "Ag", "relative_intensity": null, "raman_active": true, "kinetic_energy": "F 100%"}, {"frequency_cm-1": 288, "symmetry": "B2g", "relative_intensity": null, "raman_active": true, "kinetic_energy": "F 100%"}, {"frequency_cm-1": 388, "symmetry": "B1g", "relative_intensity": null, "raman_active": true, "kinetic_energy": "F 100%", "motion": "stretches Ti–F"}, {"frequency_cm-1": 399, "symmetry": "B3g", "relative_intensity": null, "raman_active": true, "kinetic_energy": "F 100%", "motion": "stretches Ti–F"}, {"frequency_cm-1": 400, "symmetry": "Ag", "relative_intensity": null, "raman_active": true, "kinetic_energy": "F 100%", "motion": "stretches Ti–F"}, {"frequency_cm-1": 425, "symmetry": "B1u (∥ c)", "relative_intensity": 8, "raman_active": false, "kinetic_energy": "Ti 70%, F 29%", "motion": "stretches Ti–F"}, {"frequency_cm-1": 427, "symmetry": "B2g", "relative_intensity": null, "raman_active": true, "kinetic_energy": "F 99%", "motion": "stretches Ti–F"}, {"frequency_cm-1": 436, "symmetry": "B3u (∥ a)", "relative_intensity": 12, "raman_active": false, "kinetic_energy": "Ti 72%, F 28%", "motion": "stretches Ti–F"}, {"frequency_cm-1": 438, "symmetry": "B3g", "relative_intensity": null, "raman_active": true, "kinetic_energy": "F 100%", "motion": "stretches Ti–F"}, {"frequency_cm-1": 445, "symmetry": "B1g", "relative_intensity": null, "raman_active": true, "kinetic_energy": "F 100%", "motion": "stretches Ti–F"}, {"frequency_cm-1": 458, "symmetry": "Au", "relative_intensity": null, "raman_active": false, "kinetic_energy": "F 54%, Ti 46%", "motion": "stretches Ti–F"}, {"frequency_cm-1": 465, "symmetry": "B2u (∥ b)", "relative_intensity": 57, "raman_active": false, "kinetic_energy": "F 62%, Ti 38%", "motion": "stretches Ti–F"}, {"frequency_cm-1": 472, "symmetry": "B1u (∥ c)", "relative_intensity": 100, "raman_active": false, "kinetic_energy": "Ti 52%, F 47%", "motion": "stretches Ti–F"}, {"frequency_cm-1": 473, "symmetry": "Au", "relative_intensity": null, "raman_active": false, "kinetic_energy": "F 77%, Ti 23%", "motion": "stretches Ti–F"}, {"frequency_cm-1": 478, "symmetry": "B2u (∥ b)", "relative_intensity": 33, "raman_active": false, "kinetic_energy": "F 68%, Ti 32%", "motion": "stretches Ti–F"}, {"frequency_cm-1": 503, "symmetry": "B3u (∥ a)", "relative_intensity": 91, "raman_active": false, "kinetic_energy": "F 51%, Ti 49%", "motion": "stretches Ti–F"}, {"frequency_cm-1": 516, "symmetry": "Au", "relative_intensity": null, "raman_active": false, "kinetic_energy": "F 57%, Ti 43%", "motion": "stretches Ti–F"}, {"frequency_cm-1": 520, "symmetry": "B2g", "relative_intensity": null, "raman_active": true, "kinetic_energy": "F 100%", "motion": "stretches Ti–F"}, {"frequency_cm-1": 521, "symmetry": "Ag", "relative_intensity": null, "raman_active": true, "kinetic_energy": "F 100%", "motion": "stretches Ti–F"}, {"frequency_cm-1": 523, "symmetry": "B2u (∥ b)", "relative_intensity": 4, "raman_active": false, "kinetic_energy": "F 55%, Ti 44%", "motion": "stretches Ti–F"}, {"frequency_cm-1": 543, "symmetry": "B1u (∥ c)", "relative_intensity": 14, "raman_active": false, "kinetic_energy": "F 54%, Ti 45%", "motion": "stretches Ti–F"}, {"frequency_cm-1": 549, "symmetry": "B3g", "relative_intensity": null, "raman_active": true, "kinetic_energy": "F 100%", "motion": "stretches Ti–F"}, {"frequency_cm-1": 551, "symmetry": "B1g", "relative_intensity": null, "raman_active": true, "kinetic_energy": "F 100%", "motion": "stretches Ti–F"}, {"frequency_cm-1": 585, "symmetry": "B3u (∥ a)", "relative_intensity": 36, "raman_active": false, "kinetic_energy": "F 54%, Ti 46%", "motion": "stretches Ti–F"}]}, "structure": {"cell": {"a": 5.969, "b": 7.561, "c": 10.755}, "sites": [["K", "4c", 0.0146, 0.25, 0.3598], ["K", "4c", 0.418, 0.25, 0.7963], ["Ti", "4a", 0, 0, 0], ["F", "4c", 0.1253, 0.25, 0.9893], ["F", "8d", 0.1239, 0.5285, 0.8283], ["F", "8d", 0.2175, 0.0668, 0.5692]], "relaxed_in": "r²SCAN+U (U = 1.4 eV on Ti)", "starting_structure": "a calculated one from the Materials Project"}, "ground_state": {"method": "r²SCAN+U", "program": "dft", "energy_above_hull_meV_per_atom": 10, "magnetic_order": "ferromagnetic", "kind_of_order_is_decided_in_this_method": false}, "notes_on_the_results": {"notes": ["The second strongest line, at 503 cm⁻¹, is 91% as strong as the strongest, so a small error could make them change places.", "The Born charges, as means over directions and each element's atoms, are 1.21 for K, 3.26 for Ti and −1.14 for F. A line's dipole needn't follow from the mean Born charges, since their principal values run from −1.96 to −0.64 for F.", "The remaining notes are on the crystal's structure and ground state.", "The magnetic order is undecided, since the lowest states are too close to rank with confidence."]}, "run_times": {"this_property": ["r²SCAN+U finite-difference Γ-point phonons with their ground state (32 atoms, 36 k-points, spin-polarised): 24 min on 16 vCPUs (Intel Xeon).", "r²SCAN+U single point with Berry-phase polarisation, 28 runs (32 atoms, 60 k-points, spin-polarised): 30 s to 1.8 min each on 16 vCPUs, summing to 31 min.", "HSE06 single point (32 atoms, 12 k-points, spin-polarised): 7.1 min on 16 vCPUs (Intel Xeon).", "HSE06 DFPT permittivity and Born charges with their ground state (32 atoms, 12 k-points, further k-points of its own for the field's response, spin-polarised): 8.4 min on 32 vCPUs (Intel Xeon).", "Together these used 21 vCPU-hours."]}}